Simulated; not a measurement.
{"formula": "AgGa2AsSe2", "space_group": "I-4m2", "property": "dielectric response", "method": {"name": "r²SCAN perturbation theory for the field, and r²SCAN+rVV10 finite displacements for the vibrations, at 0 K", "program": "dft"}, "notes": ["In our tests on crystals that have gaps under 1.5 eV and no Pb or Bi, the electronic permittivity was up to 40% off.", "The indices and the reflectance, at normal incidence, hold well below the gap and above the vibrations, and the polarisability is by Clausius and Mossotti's relation. A single permittivity is a mean over directions, and the single index and the reflectance follow from the mean electronic permittivity. The principal indices are listed lowest first, and the birefringence is their spread.", "Tensors have x along a and y in the plane of a and b, and a Born tensor is that of the atom at its site's listed position, with a row for each direction of the field.", "The listed frequencies are harmonic, at Γ and transverse, with each degenerate set given once. Stability away from Γ wasn't calculated.", "The static permittivity is for a cell that keeps its shape, so it leaves out any part from a piezoelectric strain.", "The remaining notes are on the crystal's structure and ground state.", "r²SCAN+rVV10 puts Cu's and Ag's filled d levels too high, so such a compound's gap is typically 0.6 to 1.1 eV too narrow, and can close."], "caution": "Some of these results are doubtful; see the notes after them.", "structure": {"cell": {"a": 3.963, "c": 18.236}, "sites": [["Ag", "2a", 0, 0, 0], ["Ga", "4e", 0, 0, 0.3273], ["As", "2c", 0, 0.5, 0.25], ["Se", "4f", 0, 0.5, 0.5946]], "relaxed_in": "r²SCAN+rVV10", "starting_structure": "a calculated one, made by putting other elements into a structure from the Materials Project or the Crystallography Open Database and relaxing it with the learned potential PET-OMat"}, "values": {"static_permittivity": 12.0, "electronic_permittivity": 9.35, "ionic_permittivity": 2.64, "refractive_index": 3.06, "principal_refractive_indices": [2.997, 3.088, 3.088], "birefringence": 0.092, "reflectance_below_the_gap": 0.257, "electronic_polarisability_Å3_per_formula_unit": 25.2, "static_permittivity_tensor": [[12.7, 0, 0], [0, 12.7, 0], [0, 0, 10.6]], "electronic_permittivity_tensor": [[9.54, 0, 0], [0, 9.54, 0], [0, 0, 8.98]], "born_charges_e": [{"site": "Ag", "mean": 1.31, "tensor": [[1.2, 0, 0], [0, 1.2, 0], [0, 0, 1.54]]}, {"site": "Ga", "mean": 2.32, "tensor": [[2.67, 0, 0], [0, 2.41, 0], [0, 0, 1.89]]}, {"site": "As", "mean": -1.9, "tensor": [[-2.01, 0, 0], [0, -2.01, 0], [0, 0, -1.68]]}, {"site": "Se", "mean": -2.03, "tensor": [[-1.37, 0, 0], [0, -2.9, 0], [0, 0, -1.82]]}], "infrared_active_frequencies_cm-1": [33, 71, 122, 142, 205, 219, 265, 275], "permittivity_that_each_adds": [0.1, 0.14, 0.12, 0.45, 0.13, 1.01, 0.42, 0.28], "other_optical_frequencies_cm-1": [142, 269], "highest_polar_longitudinal_frequency_cm-1": 288}, "ground_state": {"method": "r²SCAN+rVV10", "program": "dft", "energy_above_hull_meV_per_atom": 24, "magnetic_order": "none"}, "notes_on_the_results": {"notes": ["The least direct gap is only 0.37 eV in r²SCAN, whose gaps are usually too narrow, so the electronic permittivity and the figures that follow from it may be too large. In our tests r²SCAN's ε∞ was 7% above measurement in GaAs, but 29% in Cu₂O, whose band edge has d states.", "Of the 2.64 that the ions add to the mean permittivity, 1.01 comes from the vibration at 219 cm⁻¹ (kinetic energy 50% Ga and 50% Se), 0.45 from that at 142 cm⁻¹ (72% Se and 26% Ag) and 0.42 from that at 265 cm⁻¹ (55% As and 45% Ga). The lowest vibration that adds 0.1 or more is at 33 cm⁻¹ (52% Ag, 22% Se and 18% Ga), and adds 0.10. The polar vibrations' mean frequency, weighted by what each adds and taken over inverse squares, is 118 cm⁻¹.", "The lowest optical vibration's kinetic energy is 52% Ag, 22% Se and 18% Ga, and the highest one's 55% Ga and 39% As."], "on_the_method": {"known_error": "In our tests against measurements, in r²SCAN, electronic permittivities over 5, in transition metals' compounds, were typically 16% too high (12 crystals), and static ones under 20 in those compounds were 13% off (10, mostly measured at room temperature)."}}, "run_times": {"this_property": ["r²SCAN+rVV10 finite-difference Γ-point phonons with their ground state (6 atoms, 256 k-points): 39 s on 16 vCPUs (AMD EPYC).", "r²SCAN DFPT permittivity and Born charges with their ground state (6 atoms, 256 k-points, further k-points of its own for the field's response): 28 s on 16 vCPUs (AMD EPYC).", "Together these used 18 vCPU-minutes."]}}